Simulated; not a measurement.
{"material": "amorphous SiO₂/largely crystalline HfO₂ with an oxide layer of 50% Ga and 50% Sn", "family": "dipole layers between amorphous silica and largely crystalline hafnia", "design": {"dopant": "Sn", "codopant": "Ga", "share": 50}, "added_cations_1e14_per_cm2": {"Ga": 3.63, "Sn": 3.63}, "method": "Learned potentials made this structure. NEP89 quenched the two films, and PET-MAD relaxed them, and then, with every mass set to 25 u, melted the middle of the stack at 5000 K, held it at 3200 K for 4.5 ps, cooled it to 1400 K in 9 ps and then to 100 K, and relaxed it. r²SCAN at 500 eV (PAW, Γ point, dipole correction) then relaxed it for up to 12 steps, towards 0.12 eV/Å. Atoms tagged 0 stayed where the potentials put them, and those tagged 2 moved as one body. The undoped stacks' and crystalline oxides' values were calculated beforehand in the DFT code, with the same PAW files. A threshold shift is the vacuum step of a blank, which is the same stack with a layer of HfO₂, less this stack's.", "check_against_measurements": "This method missed its check: for six elements, differences between mean shifts were 0.32 V off, where 0.25 was allowed and predicting no change gives 0.44. That supports a large change's direction, and not its size. The other quantities are unchecked. No measured shift was compared for Ga. No measured shift was compared for Sn.", "limits": "There is no silicon channel, gate metal or fixed charge, and the layer was put at the interface by hand. The potentials have no explicit long-range electrostatics. PET-MAD's energies favour large dipoles more than r²SCAN's do, so it probably exaggerates differences between layers. The slab's free faces can set its gap. The melt's height is fixed by an assumed volume for each oxide, which the added thickness mostly repeats.", "note": "This is one small glass. Its step scatters from glass to glass by 0.6 to 1.2 V, depending on the layer, so only the mean of many is a prediction. A state's shares are as the DFT code divides it among the atoms, and another division would give other shares.", "zero_of_the_shifts": "The blank only adds HfO₂ to HfO₂, which should shift nothing, yet its vacuum step lies 0.26 ± 0.05 V from that of the stack with no layer, for an unknown cause. So the zero of these shifts is unsure by about that much, and those from the blank were mostly more negative than the measured ones.", "threshold_shift_of_all_cells_V": {"mean": 0.035, "standard_error": 0.071, "cells": 122, "mean_from_the_stack_with_no_layer": 0.296}, "r2SCAN": {"vacuum_step_hafnia_less_silica_eV": -2.635, "slab_gap_eV": 3.363, "highest_filled_state_shares": {"Si": 0.0, "O": 0.94, "Hf": 0.01, "Ga": 0.04, "Sn": 0.0}, "lowest_empty_state_shares": {"Si": 0.02, "O": 0.59, "Hf": 0.07, "Ga": 0.12, "Sn": 0.2}, "threshold_shift_V": 0.233, "largest_force_left_eV_per_angstrom": 0.074, "dopants": {"Ga": {"effective_coordination_number": 3.9, "oxygen_bond_angstrom": 1.871, "share_of_its_oxygens_on_Si": 0.27, "share_of_its_oxygens_on_Hf": 0.47}, "Sn": {"effective_coordination_number": 4.73, "oxygen_bond_angstrom": 2.012, "share_of_its_oxygens_on_Si": 0.47, "share_of_its_oxygens_on_Hf": 0.29}}, "Si_O_Si_bridges": 41, "oxygens_on_one_Si": 14, "O_O_bonds": 0}, "structure_from_the_learned_potentials": {"cell_angstrom": [10.5, 10.5, 29.0], "elements": "Si O O O O O Si Si Si O O Si O O O O Si O Si O O Si Si O O O Si O O Si O O Si Si O Si O Si O O Si Si Si O O O O O Si O O O O O O O O O Si O O O Si O Si O Si O O O Si O Hf Hf Hf O O O O O O O O O O O O Hf Hf Hf O O Hf Hf Hf O Hf Hf O Hf Hf O O O O O Hf O O O Hf Hf O Hf O O O Hf O Hf O O O O O O O O Hf O O O O O O Hf Hf Hf O Hf O O O O O O O Ga O Ga Ga O O O O O Sn O Sn Sn Ga O O O O Sn", "tags": "1110001011101001010110000001010001111000110010010101001010110110100101012222112221122111111211222121212111221111211122122111122222122121222111221111111111111111111111", "positions_angstrom": [[9.959, 5.042, 11.249], [9.191, 5.047, 9.801], [5.816, 1.462, 10.533], [1.648, 9.165, 5.627], [3.771, 7.743, 5.249], [7.476, 1.032, 5.89], [5.176, 2.273, 16.279], [8.667, 5.42, 8.303], [8.657, 3.002, 13.232], [3.206, 8.993, 12.109], [7.072, 3.028, 13.546], [5.131, 8.196, 6.036], [2.601, 0.264, 14.037], [7.151, 5.95, 8.184], [3.136, 3.356, 7.193], [0.53, 5.516, 13.959], [9.757, 3.975, 6.281], [10.128, 6.625, 11.583], [4.71, 3.02, 7.165], [5.344, 5.599, 13.287], [2.083, 4.452, 9.227], [0.182, 9.459, 6.243], [2.316, 7.725, 5.946], [6.136, 0.165, 7.913], [9.752, 8.157, 5.906], [8.655, 4.036, 7.47], [6.038, 0.501, 6.353], [6.45, 8.485, 15.88], [9.465, 2.635, 5.476], [2.41, 4.232, 10.805], [4.958, 1.707, 6.227], [1.26, 6.576, 5.526], [10.224, 6.617, 6.091], [4.136, 8.441, 10.935], [5.291, 7.266, 11.394], [4.996, 2.875, 10.313], [2.775, 1.049, 16.398], [5.891, 5.716, 7.195], [1.317, 1.88, 8.494], [0.708, 3.971, 6.998], [6.014, 0.066, 9.602], [4.903, 5.603, 11.748], [0.189, 0.71, 8.653], [9.818, 6.382, 7.662], [1.062, 0.156, 12.107], [0.458, 9.828, 7.819], [9.933, 0.17, 5.527], [7.219, 9.715, 10.265], [9.016, 1.282, 6.244], [3.421, 2.912, 10.837], [6.062, 6.858, 6.021], [10.141, 0.556, 10.141], [9.345, 1.273, 7.864], [4.539, 5.926, 8.086], [3.312, 7.573, 9.861], [2.402, 7.455, 7.556], [1.166, 8.54, 13.714], [9.585, 5.311, 5.353], [2.022, 9.692, 12.982], [3.293, 5.414, 11.513], [4.741, 8.423, 7.607], [6.23, 9.772, 13.197], [1.741, 1.042, 15.188], [5.104, 2.772, 8.709], [10.017, 0.425, 11.751], [5.697, 9.625, 5.53], [1.774, 3.389, 8.063], [0.891, 4.207, 11.373], [5.662, 4.224, 6.595], [5.577, 4.335, 10.896], [3.788, 7.325, 8.363], [4.72, 9.675, 10.084], [4.46, 4.464, 23.311], [7.96, 9.716, 23.329], [6.209, 1.8, 22.214], [7.96, 0.684, 21.937], [2.664, 7.355, 20.001], [3.957, 8.722, 14.983], [6.211, 8.422, 23.698], [4.461, 3.211, 21.726], [7.963, 8.466, 21.744], [4.14, 5.07, 18.901], [9.705, 7.255, 20.037], [6.207, 5.611, 23.743], [6.206, 0.365, 23.75], [4.449, 3.234, 15.184], [5.635, 0.845, 15.774], [9.888, 6.0, 18.403], [4.56, 8.904, 19.572], [4.67, 3.257, 19.579], [6.537, 4.348, 19.105], [4.46, 0.684, 21.929], [8.079, 8.673, 19.455], [0.781, 3.311, 19.666], [4.459, 9.718, 23.326], [0.959, 0.685, 21.93], [0.959, 4.465, 23.316], [1.08, 8.722, 19.683], [4.462, 8.464, 21.742], [7.402, 8.838, 12.072], [7.958, 4.464, 23.314], [7.796, 5.232, 15.275], [2.71, 0.368, 23.747], [9.724, 9.862, 19.912], [6.166, 7.2, 19.968], [9.405, 4.438, 19.585], [2.711, 7.054, 22.223], [9.706, 3.172, 23.689], [9.699, 1.936, 20.111], [2.782, 2.366, 19.949], [5.944, 6.06, 18.329], [2.616, 6.206, 18.106], [9.713, 8.424, 23.699], [7.936, 3.006, 19.597], [8.543, 2.211, 17.804], [8.942, 9.52, 17.561], [7.96, 5.939, 21.931], [9.709, 1.802, 22.218], [2.156, 5.273, 16.473], [9.711, 7.055, 22.224], [2.711, 5.613, 23.744], [2.675, 9.954, 19.992], [1.072, 9.991, 18.002], [9.382, 3.093, 14.737], [6.461, 9.68, 19.632], [2.711, 3.172, 23.682], [0.955, 3.212, 21.732], [9.711, 0.367, 23.751], [2.71, 1.801, 22.212], [7.959, 3.212, 21.729], [1.243, 5.114, 19.074], [9.709, 5.612, 23.744], [0.961, 5.937, 21.93], [0.908, 2.067, 18.156], [0.96, 8.463, 21.742], [9.863, 0.704, 18.349], [0.96, 9.719, 23.325], [6.21, 7.055, 22.222], [6.208, 3.17, 23.683], [2.815, 0.815, 18.31], [6.215, 2.037, 20.123], [4.342, 10.142, 18.117], [4.461, 5.937, 21.925], [2.71, 8.425, 23.696], [5.483, 5.9, 16.271], [1.467, 2.569, 14.738], [7.959, 6.828, 17.868], [8.423, 3.468, 16.274], [6.575, 3.243, 16.417], [0.026, 9.136, 16.494], [5.375, 9.884, 14.801], [9.838, 7.662, 15.602], [0.86, 7.454, 17.948], [0.35, 0.223, 15.6], [8.2, 7.486, 13.534], [9.284, 1.701, 12.449], [10.258, 7.231, 13.466], [4.342, 7.499, 17.917], [7.878, 7.185, 15.581], [6.012, 4.371, 14.661], [4.77, 7.575, 16.016], [4.484, 2.345, 17.808], [8.988, 4.291, 12.301], [9.876, 4.583, 16.87], [9.19, 9.613, 12.226], [0.789, 4.266, 15.381]]}, "structure_after_r2SCAN": {"cell_angstrom": [10.5, 10.5, 29.0], "elements": "Si O O O O O Si Si Si O O Si O O O O Si O Si O O Si Si O O O Si O O Si O O Si Si O Si O Si O O Si Si Si O O O O O Si O O O O O O O O O Si O O O Si O Si O Si O O O Si O Hf Hf Hf O O O O O O O O O O O O Hf Hf Hf O O Hf Hf Hf O Hf Hf O Hf Hf O O O O O Hf O O O Hf Hf O Hf O O O Hf O Hf O O O O O O O O Hf O O O O O O Hf Hf Hf O Hf O O O O O O O Ga O Ga Ga O O O O O Sn O Sn Sn Ga O O O O Sn", "tags": "1110001011101001010110000001010001111000110010010101001010110110100101012222112221122111111211222121212111221111211122122111122222122121222111221111111111111111111111", "positions_angstrom": [[10.073, 4.964, 11.189], [9.205, 5.041, 9.805], [5.86, 1.349, 10.496], [1.648, 9.165, 5.627], [3.771, 7.743, 5.249], [7.476, 1.032, 5.89], [5.68, 2.018, 16.259], [8.667, 5.42, 8.303], [8.957, 2.915, 13.208], [3.414, 8.774, 12.172], [7.392, 2.852, 13.591], [5.131, 8.196, 6.036], [2.802, 0.11, 13.961], [7.151, 5.95, 8.184], [3.136, 3.356, 7.193], [0.984, 5.364, 13.871], [9.757, 3.975, 6.281], [10.347, 6.531, 11.539], [4.71, 3.02, 7.165], [5.515, 5.392, 13.309], [2.148, 4.438, 9.229], [0.182, 9.459, 6.243], [2.316, 7.725, 5.946], [6.136, 0.165, 7.913], [9.752, 8.157, 5.906], [8.655, 4.036, 7.47], [6.038, 0.501, 6.353], [6.85, 8.239, 15.893], [9.465, 2.635, 5.476], [2.497, 4.139, 10.788], [4.958, 1.707, 6.227], [1.26, 6.576, 5.526], [10.224, 6.617, 6.091], [4.291, 8.261, 10.943], [5.406, 7.06, 11.37], [5.047, 2.759, 10.303], [3.241, 0.7, 16.323], [5.891, 5.716, 7.195], [1.317, 1.88, 8.494], [0.708, 3.971, 6.998], [6.109, -0.041, 9.592], [5.016, 5.435, 11.782], [0.189, 0.71, 8.653], [9.818, 6.382, 7.662], [1.284, -0.056, 11.966], [0.458, 9.828, 7.819], [9.933, 0.17, 5.527], [7.352, 9.62, 10.241], [9.016, 1.282, 6.244], [3.47, 2.801, 10.818], [6.062, 6.858, 6.021], [10.196, 0.506, 10.138], [9.345, 1.273, 7.864], [4.539, 5.926, 8.086], [3.355, 7.5, 9.884], [2.402, 7.455, 7.556], [1.32, 8.469, 13.746], [9.585, 5.311, 5.353], [2.216, 9.542, 12.93], [3.396, 5.278, 11.554], [4.741, 8.423, 7.607], [6.45, 9.509, 13.152], [2.104, 0.855, 15.218], [5.104, 2.772, 8.709], [10.234, 0.334, 11.729], [5.697, 9.625, 5.53], [1.774, 3.389, 8.063], [0.964, 4.072, 11.323], [5.662, 4.224, 6.595], [5.67, 4.171, 10.931], [3.788, 7.325, 8.363], [4.875, 9.506, 10.116], [4.981, 4.045, 23.254], [8.481, 9.297, 23.272], [6.73, 1.38, 22.158], [8.481, 0.265, 21.88], [3.166, 6.942, 19.977], [4.321, 8.538, 15.086], [6.732, 8.003, 23.642], [4.982, 2.792, 21.67], [8.484, 8.047, 21.687], [4.657, 4.662, 18.828], [10.19, 6.868, 20.011], [6.728, 5.192, 23.687], [6.727, -0.054, 23.694], [4.889, 2.967, 15.209], [6.19, 0.615, 15.732], [10.408, 5.615, 18.404], [5.074, 8.52, 19.534], [5.195, 2.868, 19.544], [7.057, 3.999, 19.139], [4.981, 0.264, 21.872], [8.601, 8.291, 19.378], [1.307, 2.887, 19.622], [4.98, 9.299, 23.269], [1.48, 0.266, 21.873], [1.48, 4.046, 23.26], [1.582, 8.336, 19.616], [4.983, 8.044, 21.686], [7.665, 8.69, 12.004], [8.479, 4.044, 23.258], [8.171, 5.041, 15.242], [3.23, -0.051, 23.69], [10.254, 9.473, 19.801], [6.637, 6.792, 19.92], [9.947, 4.033, 19.56], [3.232, 6.635, 22.167], [10.227, 2.753, 23.633], [10.204, 1.522, 20.034], [3.307, 1.948, 19.907], [6.439, 5.671, 18.286], [3.125, 5.816, 18.074], [10.234, 8.005, 23.643], [8.456, 2.631, 19.541], [9.056, 1.888, 17.715], [9.398, 9.176, 17.47], [8.481, 5.52, 21.874], [10.23, 1.383, 22.162], [2.618, 5.027, 16.379], [10.232, 6.636, 22.168], [3.232, 5.193, 23.687], [3.175, 9.562, 19.914], [1.582, 9.554, 17.879], [9.779, 2.965, 14.655], [6.977, 9.274, 19.597], [3.232, 2.753, 23.625], [1.476, 2.793, 21.676], [10.232, -0.052, 23.694], [3.231, 1.382, 22.156], [8.48, 2.793, 21.672], [1.768, 4.668, 18.99], [10.23, 5.193, 23.688], [1.482, 5.518, 21.874], [1.439, 1.663, 18.11], [1.481, 8.043, 21.686], [10.366, 0.352, 18.216], [1.481, 9.3, 23.268], [6.731, 6.635, 22.166], [6.729, 2.751, 23.627], [3.345, 0.417, 18.228], [6.743, 1.642, 20.063], [4.876, 9.752, 18.053], [4.982, 5.518, 21.869], [3.231, 8.005, 23.64], [5.842, 5.634, 16.23], [1.88, 2.393, 14.833], [8.444, 6.509, 17.842], [8.846, 3.201, 16.222], [7.019, 3.042, 16.467], [0.471, 8.873, 16.353], [5.764, 9.647, 14.833], [10.282, 7.347, 15.591], [1.371, 7.019, 17.972], [0.682, 0.109, 15.72], [8.536, 7.359, 13.553], [9.617, 1.656, 12.422], [10.563, 7.018, 13.435], [4.825, 7.138, 17.925], [8.301, 6.975, 15.592], [6.346, 4.219, 14.662], [5.177, 7.345, 16.042], [4.974, 1.966, 17.778], [9.139, 4.256, 12.307], [10.295, 4.312, 16.818], [9.362, 9.574, 12.241], [1.187, 4.118, 15.306]]}, "run_times": ["melt and quench of 2 cells with the learned potential PET-MAD, 64 runs (166 atoms): 2,485 to 5,979 s each on 4 vCPUs (AMD EPYC, Intel Xeon).", "r²SCAN relaxation, 128 runs (166 atoms): 150 to 1,558 s each on 16 vCPUs (AMD EPYC, Intel Xeon).", "HSE06 single point, 4 runs (166 atoms): 434 to 637 s each on 16 vCPUs (AMD EPYC)."]}